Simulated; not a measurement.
{"formula": "Na3YIn2O6", "space_group": "C2/m", "property": "effective masses", "method": {"name": "r²SCAN without spin–orbit coupling or phonons, as the bare bands' conductivity masses, averaged over each edge's carriers at 300 K", "program": "The DFT code and BoltzTraP2 26.3.1", "known_error": "We have no test on bands as narrow as its holes', whose masses depend strongly on the functional, and whose real carriers often hop as small polarons, while in our tests the electrons' masses of 12 semiconductors were 8% off HSE06's."}, "notes": ["A carrier's mass is the harmonic mean over directions.", "The distance to the next band is the least at one k-point, among the states within 0.1 eV of the edge.", "Coordinates of k are in the reciprocal axes of the conventional cell.", "The remaining notes are on the crystal's structure and ground state.", "The gap in r²SCAN is typically 20 to 30% too narrow, by our tests."], "structure": {"cell": {"a": 5.688, "b": 9.86, "c": 5.808, "beta": 108.94}, "sites": [["Na", "2a", 0, 0, 0], ["Na", "4g", 0, 0.3283, 0], ["Y", "2d", 0, 0.5, 0.5], ["In", "4h", 0, 0.1664, 0.5], ["O", "4i", 0.23, 0, 0.7167], ["O", "8j", 0.2423, 0.3292, 0.715]], "relaxed_in": "r²SCAN", "starting_structure": "a calculated one from the Alexandria database"}, "values": {"electron_mass_mₑ": 0.36, "electron_masses_by_direction_mₑ": {"at 2° from the normal to the ab plane": 0.43, "across that direction": 0.33}, "electron_density_of_states_mass_mₑ": 0.35, "effective_density_of_conduction_states_at_300_K_per_cm3": 5.2e+18, "conduction_bottom_at": "Γ", "distance_to_the_next_conduction_band_eV": 3.57, "hole_mass_mₑ": 4.5, "hole_masses_by_direction_mₑ": {"along a": 3.0, "along b": 3.5, "normal to the ab plane": 21}, "hole_density_of_states_mass_mₑ": 8.7, "effective_density_of_valence_states_at_300_K_per_cm3": 6.4e+20, "valence_top_at": "near k = (0.34, 1, −0.35)", "distance_to_the_next_valence_band_eV": 0.0}, "ground_state": {"method": "r²SCAN", "program": "dft", "energy_above_hull_meV_per_atom": 24, "magnetic_order": "none"}, "run_times": {"this_property": ["r²SCAN single point with band energies, 5 runs (12 atoms, 4×4×4 k-mesh): from 9 s (bands at 255 k-points) to 15 s (bands at 320 k-points) on 16 vCPUs (Intel Xeon), summing to 57 s.", "r²SCAN single point with band energies (12 atoms, 4×4×4 k-mesh, bands at 1 k-point): 10 s on 4 vCPUs (Intel Xeon).", "BoltzTraP2, band interpolation and Boltzmann transport (12 atoms, 8 bands, 616 irreducible k-points): 9 s on 4 vCPUs (AMD EPYC).", "Together these used 16 vCPU-minutes."]}}